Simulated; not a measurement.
{"formula": "Ni2GaGe", "space_group": "P2_1", "property": "relaxed structure and formation energy", "method": {"name": "r²SCAN", "program": "dft", "known_error": "On alloys and other crystals with few anions or none in our tests, it missed measured formation enthalpies by 0.05 eV per atom and volumes by 1.5% on average. Its competing phases and elements may have used any of our builds. Put on one zero, their energies agreed within 0.13 meV per atom in nine of ten, but about one magnetic run in fifty ended in another state."}, "notes": ["A learned potential took the relaxation's first steps, and DFT finished it. No distortion of lower symmetry was looked for, except any that an order of spins or orbitals brings, so the crystal may be unstable against one.", "The hull is built from a list of measured and predicted phases of these elements, in the same method. Most of those were relaxed by a learned potential and then loosely by DFT, which in a few left the potential's cell as it was.", "In our tests the cohesive energies of 22 transition metals missed by 0.4 eV per atom on average, and a compound carries its elements' errors in proportion.", "The states at the Fermi level are averaged over about 0.1 eV.", "A label such as Ni1 counts that element's sites, in the structure's order.", "The formation energy is relative to ferromagnetic fcc Ni, α-Ga and diamond Ge.", "Our list of phases has no other structure of this formula, so none was compared."], "structure": {"cell": {"a": 4.613, "b": 4.629, "c": 4.64, "beta": 91.53}, "sites": [["Ni", "2a", 0.1044, 0, 0.1481], ["Ni", "2a", 0.3879, 0.7817, 0.6359], ["Ga", "2a", 0.41, 0.2956, 0.8489], ["Ge", "2a", 0.0969, 0.4828, 0.3372]], "relaxed_in": "r²SCAN", "before_relaxation": {"source": "a calculated one, made by putting other elements into a structure from the Materials Project or the Crystallography Open Database and relaxing it with the learned potential PET-OMat", "space_group": "P2_1", "cell": {"a": 4.662, "b": 4.696, "c": 4.687, "beta": 91.68}, "sites": [["Ni", "2a", 0.1058, 0, 0.1445], ["Ni", "2a", 0.3865, 0.7787, 0.6356], ["Ga", "2a", 0.4104, 0.2938, 0.8476], ["Ge", "2a", 0.0963, 0.4801, 0.3384]]}}, "values": {"formation_energy_eV_per_atom": -0.274, "energy_above_hull_meV_per_atom": 61, "cohesive_energy_eV_per_atom": 4.28, "band_gap_eV": 0.0, "states_at_fermi_level_per_eV_per_atom": 0.42, "unenhanced_sommerfeld_coefficient_mJ_per_K2_per_mol_of_atoms": 0.99, "density_g_per_cm3": 8.71, "volume_Å3_per_atom": 12.38, "magnetic_order": "none", "dimensions_of_bonding": 3, "is_polar": true, "nearest_neighbours_Å": {"Ni–Ge": 2.35, "Ni–Ga": 2.43}, "neighbours": {"Ni1": "4 Ge at 2.40 to 2.59 Å, 3 Ga (2 at 2.43 and 1 at 2.55 Å) and 6 Ni at 2.77 to 2.92 Å", "Ni2": "3 Ge (1 at 2.35, 1 at 2.43 and 1 at 2.55 Å), 4 Ga (2 at 2.46, 1 at 2.54 and 1 at 2.58 Å) and 6 Ni at 2.77 to 2.92 Å", "Ga": "7 Ni at 2.43 to 2.58 Å, 2 Ga at 2.82 Å and 4 Ge (2 at 2.85, 1 at 2.86 and 1 at 2.88 Å)", "Ge": "7 Ni at 2.35 to 2.59 Å and 4 Ga (2 at 2.85, 1 at 2.86 and 1 at 2.88 Å)"}, "shortest_distances_of_other_pairs_Å": {"Ge–Ge": 2.92}, "lowest_mixture_of_other_formulas": [{"formula": "Ni2Ga3", "space_group": "P-3m1", "share_of_atoms": 0.417, "formation_energy_eV_per_atom": -0.426, "structure_is_from": "the Materials Project"}, {"formula": "Ni3Ge2", "space_group": "Pnma", "share_of_atoms": 0.417, "formation_energy_eV_per_atom": -0.271, "structure_is_by_analogy": true}, {"formula": "NiGe", "space_group": "Pnma", "share_of_atoms": 0.167, "formation_energy_eV_per_atom": -0.263, "structure_is_from": "the Materials Project"}], "energy_above_that_mixture_meV_per_atom": 61}, "notes_on_the_results": {"notes": ["No lower state came from starting with parallel spins."]}, "run_times": {"relaxation_and_ground_state": ["The learned potential PET-OMat, first guess at the structure, which DFT may not use (8 atoms): 13 s on 4 vCPUs (AMD EPYC).", "r²SCAN single point, 4 runs (8 atoms): from 12 s (96 k-points, spin-polarised) to 29 s (320 k-points, spin-polarised, light settings) on 4 vCPUs (AMD EPYC), summing to 77 s.", "r²SCAN single point (8 atoms, 896 k-points): 14 s on 16 vCPUs (AMD EPYC).", "r²SCAN relaxation (8 atoms, 360 k-points, 5 steps): 12 s on 16 vCPUs (AMD EPYC).", "r²SCAN single point with band energies (8 atoms, 432 k-points, bands at 574 k-points): 21 s on 16 vCPUs (Intel Xeon).", "Together these used 19 vCPU-minutes."]}}